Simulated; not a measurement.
{"formula": "Hf3Zr3In2", "space_group": "Pmmm", "property": "optical response and colour of a metal", "method": {"name": "r²SCAN", "program": "dft", "known_error": "In our tests on 21 metals, its reflectance near 633 nm missed the measured one by 4 percentage points in the median, but by 19 to 28 in copper, TiN and AuAl₂, and in an earlier test by 38 in VN."}, "notes": ["The spectrum is that of independent particles, without local fields or spin–orbit coupling. The free electrons' damping isn't calculated, but taken as 0.1 eV. The transitions between bands are smeared by 0.1 eV, and their lifetimes, which would smooth peaks and dips, are left out.", "A reflectance is a flat surface's at normal incidence, and the colour is that of its mirror reflection in daylight. They and ε are means over polarisations. The film is free-standing and has that mean ε, and the sunlight is AM1.5G. The sphere is far smaller than the wavelength, and a value for a range is a mean over photon energy.", "The lowest plasmon is taken as the first energy at which ε₁ rises through zero with an ε₂ under 2, or under 5 if that zero is sharp. The strongest peak of energy loss can lie far higher. Over 8 eV ε₁ often grazes zero, so the plasmon can be many eV wide, and another zero could have counted. Its energy hasn't been tested against measurement."], "values": {"unscreened_plasma_energy_of_free_electrons_eV": 3.44, "least_unscreened_plasma_energy_over_polarisations_eV": 3.29, "polarisation_of_plasmon_and_onset": "none, as they are those of the mean ε", "lowest_plasmon_eV": 14.83, "interband_onset_eV": null, "reflectance_percent": {"450 nm": 54, "550 nm": 55, "633 nm": 61, "650 nm": 61}, "permittivity_at_633_nm": {"ε1": -5.9, "ε2": 22}, "interband_ε2": {"0.5 eV": 59, "0.75 eV": 60, "1 eV": 55, "1.25 eV": 39, "1.5 eV": 30, "2 eV": 21, "3 eV": 14, "5 eV": 6.8}, "plasmonic_quality_−ε1/ε2_at_633_nm": 0.26, "colour_CIELAB": {"L*": 80, "a*": 4, "b*": 3, "C*": 5}, "sunlight_absorbed_by_an_opaque_piece_percent": 38, "daylight_through_a_10_nm_film_percent": 24, "width_of_hyperbolic_range_eV": 0.0, "absorption_of_a_small_sphere_in_water_um2_per_um3": {"400 to 700 nm": 16, "700 to 1350 nm": 4.2}, "mean_interband_ε2_from_800_to_2500_nm": 49}, "structure": {"cell": {"a": 4.442, "b": 4.45, "c": 8.862}, "sites": [["Hf", "1a", 0, 0, 0], ["Hf", "2s", 0.5, 0, 0.2481], ["Zr", "1c", 0, 0, 0.5], ["Zr", "1f", 0.5, 0.5, 0], ["Zr", "1h", 0.5, 0.5, 0.5], ["In", "2r", 0, 0.5, 0.2492]], "relaxed_in": "r²SCAN", "starting_structure": "a calculated one from the Alexandria database"}, "ground_state": {"method": "r²SCAN", "program": "dft", "energy_above_hull_meV_per_atom": 6, "magnetic_order": "none"}, "notes_on_the_results": {"notes": ["The free electrons' plasma energy is 3.44 eV (3.5 along a, 3.5 along b and 3.3 along c). The mean ε₁ first rises through zero at 0.52 eV, but with an ε₂ of 67 that is too damped to count as a plasmon. The lowest zero that is sharp, or has little loss, is the plasmon at 14.83 eV.", "Up to 8 eV, the mean ε₂ of the transitions between bands has local peaks of 12 at 4.2 eV and 10 at 7.1 eV. It is already over 1 at 0.3 eV, the lowest energy that is looked at, so no onset is given. A clear window, in which it stays under 1 just above the plasmon, is looked for only where the plasmon lies under 5 eV.", "The absorption of a small sphere of it in water has no strong, clear peak between 0.5 and 5 eV, but rises to 77 μm² per μm³ by 5 eV. The sphere's plasmon needs ε₁ near −3.5 and a small ε₂.", "From 6.59 eV to 6.98 eV, ε₁ is negative for one polarisation and positive for another, and that is the widest of several such stretches. But to count as hyperbolic it has to be larger in size than ε₂ in both, and no such range is 0.05 eV wide. Within that stretch it comes nearest at 6.72 eV, where ε is 0.41 + 8.9i along a, 1.2 + 8.2i along b and −0.95 + 8.5i along c."]}, "run_times": {"this_property": ["r²SCAN single point with independent-particle optics (8 atoms, 392 k-points, 196-point k-mesh for the optics, 151 bands, k·p interpolation between the k-points): 2.0 min on 4 vCPUs (AMD EPYC)."]}}